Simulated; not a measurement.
{"formula": "K2CrH2F8", "space_group": "P2_1/c", "property": "band gap and magnetic moments under pressure", "method": {"name": "r²SCAN+U (U = 1 eV on Cr), from cells of slightly less and more volume with the shape and atoms relaxed, at 0 K", "program": "dft", "known_error": "In our tests of r²SCAN on nine mostly stiff crystals without moments, the gap's dE/d ln V was on average 1.0 eV from the measured one and its dE/dP 7 meV per GPa, though a soft crystal's error per GPa can be many times that, and those tests say nothing of a magnet's slopes."}, "notes": ["The remaining notes are on the crystal's structure and ground state.", "In our tests on five chlorides and bromides, the gap in r²SCAN with a U was up to 1.5 eV too narrow. We have tested no fluoride, whose gap may be several eV too narrow.", "r²SCAN+U can choose the wrong magnetic order, or give one to a crystal that really has none."], "caution": "Some of these results are doubtful; see the notes after them.", "structure": {"cell": {"a": 5.223, "b": 7.996, "c": 8.448, "beta": 92.1}, "sites": [["K", "4e", 0.4249, 0.1864, 0.7094], ["Cr", "2a", 0, 0, 0], ["H", "4e", 0.1351, 0.6684, 0.0538], ["F", "4e", 0.0916, 0.2258, 0.9632], ["F", "4e", 0.1726, 0.005, 0.1888], ["F", "4e", 0.2973, 0.6087, 0.0623], ["F", "4e", 0.2848, 0.5675, 0.4059]], "relaxed_in": "r²SCAN+U (U = 1 eV on Cr)", "starting_structure": "a calculated one from the Materials Project"}, "values": {"gap_slope_with_pressure_meV_per_GPa": -5.2, "gap_slope_with_log_volume_eV": 0.1, "least_direct_gap_slope_with_log_volume_eV": 0.1, "log_moment_slope_with_log_volume": 0.02, "hydrostatic_bulk_modulus_GPa": 18.4}, "ground_state": {"method": "r²SCAN+U", "program": "dft", "energy_above_hull_meV_per_atom": 0, "band_gap_eV": 1.46, "magnetic_order": "ferromagnetic", "kind_of_order_is_decided_in_this_method": false}, "notes_on_the_results": {"notes": ["With 2% less and more volume (steps of 0.02 in ln V), and the shape and atoms relaxed, in the same magnetic order, the pressure changes by +0.40 and −0.34 GPa, which is a bulk modulus of 18.4 GPa. Each 1% of volume changes a by 0.25%, b by 0.18% and c by 0.56%, and the angles too.", "The r²SCAN+U gap changes by −2 meV when squeezed and by +2 meV when stretched, so dE/d ln V is 0.10 eV and dE/dP is −5.2 meV per GPa.", "The gap stays direct, so the least direct gap has nearly the same slope.", "The integral of the spin density's size, which is 0.17 μB per atom, changes by −0.04% when squeezed and by +0.04% when stretched, so d ln m/d ln V is 0.02. The net moment doesn't change.", "A slope of under 1 eV in the volume is within the method's error, so even its sign is unsure.", "The remaining notes are on the crystal's structure and ground state.", "The magnetic order is undecided, since the lowest states are too close to rank with confidence."]}, "run_times": {"this_property": ["r²SCAN+U relaxation in a fixed cell, 9 runs (26 atoms, 112 k-points, spin-polarised): from 37 s (2 steps) to 77 s (5 steps) on 16 vCPUs, summing to 8.3 min.", "r²SCAN+U single point with band energies, 3 runs (26 atoms, 112 k-points, bands at 57 k-points, spin-polarised): 34 to 37 s each on 16 vCPUs, summing to 1.8 min.", "Together these used 2.7 vCPU-hours."]}}